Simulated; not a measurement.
{"formula": "Pd4AuIn", "space_group": "C2/m", "property": "relaxed structure and formation energy", "method": {"name": "r²SCAN", "program": "dft", "known_error": "On alloys and other crystals with few anions or none in our tests, it missed measured formation enthalpies by 0.05 eV per atom and volumes by 1.5% on average. Its competing phases and elements may have used one too. Put on one zero, their energies agreed within 0.13 meV per atom in nine of ten, but about one magnetic run in fifty ended in another state."}, "notes": ["A learned potential took the relaxation's first steps, and DFT finished it. No distortion of lower symmetry was looked for, except any that an order of spins or orbitals brings, so the crystal may be unstable against one.", "The values with spin–orbit coupling rest on a further run, with no atom moved. All the others leave it out.", "The hull is built from a list of measured and predicted phases of these elements, in the same method. Most of those were relaxed by a learned potential and then loosely by DFT, which in a few left the potential's cell as it was.", "In our tests the cohesive energies of 22 transition metals missed by 0.4 eV per atom on average, and a compound carries its elements' errors in proportion.", "The states at the Fermi level are averaged over about 0.1 eV.", "A label such as Pd1 counts that element's sites, in the structure's order.", "Our list of phases has no other structure of this formula, so none was compared."], "structure": {"cell": {"a": 8.897, "b": 3.942, "c": 5.772, "beta": 108.14}, "sites": [["Pd", "4i", 0.3328, 0, 0.1676], ["Pd", "4i", 0.3346, 0, 0.6667], ["Au", "2a", 0, 0, 0], ["In", "2c", 0, 0, 0.5]], "relaxed_in": "r²SCAN", "before_relaxation": {"source": "a calculated one from the Alexandria database", "space_group": "C2/m", "cell": {"a": 8.986, "b": 3.998, "c": 5.808, "beta": 108.09}, "sites": [["Pd", "4i", 0.3324, 0, 0.1668], ["Pd", "4i", 0.3344, 0, 0.6667], ["Au", "2a", 0, 0, 0], ["In", "2c", 0, 0, 0.5]]}}, "values": {"formation_energy_eV_per_atom": -0.354, "energy_above_hull_meV_per_atom": 18, "cohesive_energy_eV_per_atom": 4.06, "band_gap_eV": 0.0, "states_at_fermi_level_per_eV_per_atom": 0.39, "unenhanced_sommerfeld_coefficient_mJ_per_K2_per_mol_of_atoms": 0.91, "density_g_per_cm3": 12.73, "volume_Å3_per_atom": 16.03, "magnetic_order": "none", "formation_energy_with_spin_orbit_eV_per_atom": -0.356, "band_gap_with_spin_orbit_eV": 0.0, "states_at_fermi_level_with_spin_orbit_per_eV_per_atom": 0.4, "dimensions_of_bonding": 3, "is_polar": false, "nearest_neighbours_Å": {"Pd–In": 2.8, "Pd–Au": 2.81, "Pd–Pd": 2.81}, "neighbours": {"Pd1": "7 Pd at 2.81 to 2.90 Å, 3 Au (1 at 2.81 and 2 at 2.82 Å) and 2 In at 2.83 Å [cuboctahedron]", "Pd2": "3 In (2 at 2.80 and 1 at 2.83 Å), 7 Pd at 2.81 to 2.90 Å and 2 Au at 2.83 Å [cuboctahedron]", "Au": "10 Pd (2 at 2.81, 4 at 2.82 and 4 at 2.83 Å) and 2 In at 2.89 Å [cuboctahedron]", "In": "10 Pd (4 at 2.80 and 6 at 2.83 Å) and 2 Au at 2.89 Å [cuboctahedron]"}, "shortest_distances_of_other_pairs_Å": {"Au–Au": 3.94, "In–In": 3.94}, "lowest_mixture_of_other_formulas": [{"formula": "Pd3In", "space_group": "I4/mmm", "share_of_atoms": 0.667, "formation_energy_eV_per_atom": -0.503, "structure_is_from": "the Materials Project"}, {"formula": "PdAu", "space_group": "I4_1/amd", "share_of_atoms": 0.333, "formation_energy_eV_per_atom": -0.111, "structure_is_from": "our own calculations"}], "energy_above_that_mixture_meV_per_atom": 18}, "notes_on_the_results": {"notes": ["The formation energy is relative to fcc Pd (ferromagnetic in r²SCAN, unlike the real metal; the moments lower it by about 10 meV per atom), fcc Au and tetragonal In.", "The relaxed crystal is itself among the listed phases, one from Alexandria.", "No lower state came from starting with parallel spins."]}, "run_times": {"relaxation_and_ground_state": ["The learned potential PET-MAD, first guess at the structure, which DFT may not use (6 atoms): 9 s on 4 vCPUs (Intel Xeon).", "r²SCAN single point, 5 runs (6 atoms): from 8 s (100 k-points, spin-polarised) to 27 s (972 k-points) on 4 vCPUs (AMD EPYC), summing to 76 s.", "r²SCAN relaxation, 2 runs (6 atoms): 11 s (450 k-points, 5 steps) and 17 s (972 k-points, 4 steps) on 16 vCPUs (AMD EPYC).", "r²SCAN single point with band energies (6 atoms, 480 k-points, bands at 596 k-points): 20 s on 16 vCPUs (AMD EPYC).", "r²SCAN single point with density of states (6 atoms, 240 k-points, 1,920-point k-mesh for the density of states): 8 s on 16 vCPUs (AMD EPYC).", "r²SCAN+SOC single point with density of states (6 atoms, 240 k-points, 1,920-point k-mesh for the density of states): 27 s on 16 vCPUs (AMD EPYC).", "Together these used 28 vCPU-minutes."]}}